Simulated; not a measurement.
{"formula": "DyCu6O8Cl", "space_group": "Fm-3m", "property": "relaxed structure and formation energy", "method": {"name": "r²SCAN", "program": "our DFT code", "known_error": "On compounds of trivalent lanthanides with 4f in the core in our tests, it missed measured volumes by 1.5% and five formation enthalpies by 0.1 eV per atom on average. Its competing phases and elements may have used any of our builds. Put on one zero, their energies agreed within 0.13 meV per atom in nine of ten, but about one magnetic run in fifty ended in another state."}, "notes": ["A learned potential took the relaxation's first steps, and DFT finished it. No distortion of lower symmetry was looked for, except any that an order of spins or orbitals brings, so the crystal may be unstable against one.", "The hull is built from a list of measured and predicted phases of these elements, in the same method. Most of those were relaxed by a learned potential and then loosely by DFT, which in a few left the potential's cell as it was.", "The states at the Fermi level are averaged over about 0.1 eV.", "Our list of phases has no other structure of this formula, so none was compared.", "Dy is calculated as trivalent, with its 4f electrons held in the core, so their moment and levels are left out. Its PAW file is pslibrary's, regenerated with an added f projector that was set by agreement with VASP.", "Holding 4f in the core leaves false steps in formation energy from one lanthanide to the next. In our tests against measurement, and relative to La₂O₃, the sesquioxides in plain r²SCAN are bound too weakly by 0.4 eV for each Pr, 0.25 for Nd and 0.1 for Sm, and too strongly by up to 0.1 for Tb to Er and 0.2 for Tm. Gd's and Lu's, with 4f in the valence, are 0.15 and 0.2 too weak on that scale. The steps are smaller in alloys. The energy above the hull mostly cancels these steps. A frozen 4f shell overstates the lanthanides' contraction.", "Without a U, r²SCAN can turn an insulating oxide or halide with moments into a metal.", "r²SCAN can give a metal moments that are too large, or that the real one lacks, and can choose the wrong order."], "values": {"formation_energy_eV_per_atom": -1.291, "energy_above_hull_meV_per_atom": 0, "band_gap_eV": 0.0, "states_at_fermi_level_per_eV_per_atom": 0.11, "unenhanced_sommerfeld_coefficient_mJ_per_K2_per_mol_of_atoms": 0.26, "density_g_per_cm3": 6.08, "volume_Å3_per_atom": 12.07, "magnetic_order_without_4f_moments": "ferrimagnetic", "kind_of_order_is_decided_in_this_method": true, "net_moment_without_4f_moments_μB_per_formula_unit": 2.0, "dimensions_of_bonding": 3, "is_polar": false, "nearest_neighbours_Å": {"Cu–O": 1.91, "Dy–O": 2.3, "Cu–Cl": 3.24}, "neighbours": {"Dy": "8 O at 2.30 Å [DyO₈ cube]", "Cu": "4 O at 1.91 Å, 2 Dy at 3.24 Å, 8 Cu at 3.24 Å and 2 Cl at 3.24 Å", "Cl": "12 Cu at 3.24 Å", "O": "3 Cu at 1.91 Å and 1 Dy at 2.30 Å"}, "lowest_mixture_of_other_formulas": [{"formula": "DyCu2O4", "space_group": "I4_1/a", "share_of_atoms": 0.438, "formation_energy_eV_per_atom": -1.931, "structure_is_from": "the Materials Project"}, {"formula": "Cu7O8Cl", "space_group": "Fm-3m", "share_of_atoms": 0.333, "formation_energy_eV_per_atom": -0.733, "structure_is_by_analogy": true}, {"formula": "CuO", "space_group": "C2/c", "share_of_atoms": 0.167, "formation_energy_eV_per_atom": -0.771, "structure_is_from": "the Materials Project"}, {"formula": "CuCl2", "space_group": "C2/m", "share_of_atoms": 0.062, "formation_energy_eV_per_atom": -0.755, "structure_is_from": "the Materials Project"}], "energy_above_that_mixture_meV_per_atom": -26}, "structure": {"cell": {"a": 9.175}, "sites": [["Dy", "4a", 0, 0, 0], ["Cu", "24d", 0, 0.25, 0.25], ["Cl", "4b", 0.5, 0.5, 0.5], ["O", "32f", 0.1446, 0.1446, 0.1446]], "relaxed_in": "r²SCAN", "before_relaxation": {"source": "a calculated one, made by putting other elements into a structure from the Materials Project or the Crystallography Open Database and relaxing it with the learned potential PET-OMat", "space_group": "Fm-3m", "cell": {"a": 9.267}, "sites": [["Dy", "4a", 0, 0, 0], ["Cu", "24d", 0, 0.25, 0.25], ["Cl", "4b", 0.5, 0.5, 0.5], ["O", "32f", 0.1444, 0.1444, 0.1444]]}}, "notes_on_the_results": {"notes": ["Through its 8 O, Dy shares edges with 12 Cu. Through its 2 Cl and 4 O, Cu shares edges with 2 Dy and 8 Cu, and corners with 14 Cu (Cu–Cl–Cu 90 to 180°).", "The formation energy is relative to hcp Dy (taken without spin, though weak 5d moments would lower that metal by about 20 meV per atom in r²SCAN with 4f frozen), fcc Cu, Cl₂ molecules and O₂ molecules.", "The relaxed crystal is itself among the listed phases, one built by analogy with a form of YCu₆ClO₈.", "In its magnetic order, a distortion strains the crystal by up to 0.4% and shifts atoms by up to 0.03 Å, which is averaged out in the structure that is given. Before that averaging, 5/6 of Cu has 4 O (2 at 1.90 and 2 at 1.91 Å) and 1/6 has 4 O at 1.93 Å."]}, "run_times": {"relaxation_and_ground_state": ["The learned potential PET-OMat, first guess at the structure, which DFT may not use (16 atoms): 6 s on 4 vCPUs (Intel Xeon).", "Our DFT code, r²SCAN single point, 10 runs (16 atoms): from 5 s (5×5×5 k-mesh, light settings) to 23 s (5×5×5 k-mesh, spin-polarised, light settings) on 4 vCPUs, summing to 2.2 min.", "Our DFT code, r²SCAN single point, 3 runs (32 atoms, 64 k-points, spin-polarised, light settings): 15 to 31 s each on 16 vCPUs, summing to 76 s.", "Our DFT code, r²SCAN relaxation, 4 runs (16 atoms, spin-polarised): from 27 s (6×6×6 k-mesh, 7 steps) to 73 s (8×8×8 k-mesh, 3 steps) on 4 vCPUs, summing to 3.2 min.", "Our DFT code, r²SCAN relaxation, 3 runs (spin-polarised): from 16 s (16 atoms, 8×8×8 k-mesh, 2 steps) to 2.7 min (32 atoms, 108 k-points, 7 steps) on 16 vCPUs, summing to 3.5 min.", "Our DFT code, r²SCAN relaxation (32 atoms, 256 k-points, spin-polarised, 2 steps): 7 s on one H100 GPU.", "Our DFT code, r²SCAN single point, 2 runs (32 atoms, 64 k-points, spin-polarised, light settings): 53 s to 4.7 min each on 16 vCPUs (AMD EPYC).", "Our DFT code, r²SCAN single point with band energies, 3 runs (16 atoms, 8×8×8 k-mesh, spin-polarised): from 47 s (bands at 9 k-points) to 58 s (bands at 176 k-points) on 4 vCPUs, summing to 2.7 min.", "Our DFT code, r²SCAN single point with band energies, 2 runs (16 atoms, 8×8×8 k-mesh, spin-polarised): 37 s (bands at 311 k-points) and 66 s (bands at 312 k-points) on 16 vCPUs.", "Together these used 3.8 vCPU-hours and 7 s of an H100."]}}